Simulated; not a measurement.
{"formula": "MgZnO2", "space_group": "Pmc2_1", "property": "a dopant's or impurity's charge states, levels and formation energy", "of": {"defect": "Er on Zn's site"}, "series": ["Guests on Zn's site in MgZnO2 (Pmc2_1)", "Er on Zn's site in different crystals"], "results": {"r²SCAN": {"method": {"name": "r²SCAN supercell at one k-point, searched from several starting structures in PBEsol, corrected for its size, and set against HSE06's band edges, with the energies of the states that are stable or nearly so from a larger supercell of 160 atoms, with the 4f electrons of Er held in the core, as many as Er³⁺ has", "program": "VASP 6.6.1 for the supercells and the alignment of the band edges, and our DFT code for the host's permittivities, gap in HSE06 and competing phases, with our own scripts for the search, the relaxations and the size correction", "known_error": "As it's run here, 16 levels of single donors were 0.12 eV from measured ones on average, or 39% of their mean depth. It gave no value for 4 more, which may be the harder ones. The tests of the method as it's run here weren't blind: the calculation, and our rules for which values count, were refined after results on those cases had been seen, though nothing was fitted to them. With earlier builds and no larger supercell, a blind test missed our pass mark on 20 donors, whose depths were 0.15 eV from measured ones on average (75% of the mean depth). Any level at which the 4f shell of Er gains or loses an electron is missing, and so is any charge that needs one. Formation energies were checked only for 8 interstitial 3d metals in Si, and were 0.43 eV (16%) from measured ones on average, and mostly too low.", "formation_energies": "They are VASP's, all raised by 0.33 eV, which is our DFT code's difference from it on single points at a charge of +1, each with its own elements. That is because VASP's PAW files here are lighter. The codes' difference can change with the guest's valence and bonds, so at another charge most of that shift may not apply."}, "values": {"host_band_gap_in_HSE06_eV": 3.87, "stable_charges": [1, 0], "further_charges_may_be_stable": true, "transition_levels": [{"charges": "+1/0", "rests_on": "a hydrogen-like model with r²SCAN's band mass", "above_valence_band_eV": 3.78, "below_conduction_band_eV": 0.08, "kind": "shallow donor"}], "formation_energy_with_fermi_level_at_valence_band_top_eV": {"+1": -6.57, "0": -2.79}, "formation_energy_with_fermi_level_in_mid_gap_eV": -4.64, "growth_for_these_energies": {"chemical_potentials_from_elements_at_0_K_eV": {"Er": 0.0, "Zn": 0.0}}}, "bader_charges": {"method": "Bader's partition of r²SCAN's density in our DFT code, on VASP's structures and spins, in units of e. They are usually much smaller than formal charges.", "by_the_cell's_charge": {"+1": {"guest": 2.09, "atom_that_it_replaces": 1.27, "nearest_neighbours": [{"element": "O", "count": 4, "mean_charge": -1.51, "in_the_perfect_crystal": -1.5}]}}}, "second_code": {"method": "Our DFT code repeated the stable states in r²SCAN as single points on VASP's structures and spins, with its own PAW files and its own energies of the elements. It then searched each for a lower electronic state, with the spin free and the atoms held. The structures, the band edges, any change in a larger supercell and any hydrogen-like estimate are taken from the first calculation, so those aren't checked.", "formation_energy_from_the_elements_in_mid_gap": {"VASP_eV": -4.96, "dft_eV": -4.64, "difference_as_percent": 6.6}, "search_by_charge": {"+1": "It found no state more than 0.05 eV lower."}}}, "HSE06": {"method": {"name": "HSE06 supercell at one k-point, with the atoms relaxed from where r²SCAN left them after a search in PBEsol, and corrected for its size, with r²SCAN's changes of energy in a larger supercell of 160 atoms, with the 4f electrons of Er held in the core, as many as Er³⁺ has", "program": "Our DFT code, after the semilocal runs in VASP 6.6.1, with our own scripts for the search, the relaxations and the size correction", "known_error": "As it's run here, 19 levels of single donors were 0.10 eV from measured ones on average, or 32% of their mean depth. It gave no value for 1 more, which may be the harder ones. The tests of the method as it's run here weren't blind: the calculation, and our rules for which values count, were refined after results on those cases had been seen, though nothing was fitted to them. With an earlier build of VASP, no larger supercell and the atoms held, a blind test missed our pass mark on 20 donors, whose depths were 0.13 eV from measured ones on average (59% of the mean depth). Any level at which the 4f shell of Er gains or loses an electron is missing, and so is any charge that needs one."}, "values": {"host_band_gap_eV": 3.87, "stable_charges": [1, 0], "further_charges_may_be_stable": true, "transition_levels": [{"charges": "+1/0", "rests_on": "a hydrogen-like model with r²SCAN's band mass", "above_valence_band_eV": 3.78, "below_conduction_band_eV": 0.08, "kind": "shallow donor"}]}}, "DD-RSH-CAM": {"method": {"name": "DD-RSH-CAM supercell at one k-point, with the atoms relaxed from where r²SCAN left them after a search in PBEsol, and corrected for its size, with r²SCAN's changes of energy in a larger supercell of 160 atoms, with the 4f electrons of Er held in the core, as many as Er³⁺ has", "program": "Our DFT code, after the semilocal runs in VASP 6.6.1, with our own scripts for the search, the relaxations and the size correction", "known_error": "As it's run here, 20 levels of single donors were 0.15 eV from measured ones on average, or 50% of their mean depth, and mostly too deep. The tests of the method as it's run here weren't blind: the calculation, and our rules for which values count, were refined after results on those cases had been seen, though nothing was fitted to them. With an earlier build of VASP, no larger supercell and the atoms held, a blind test missed our pass mark on 17 donors, whose depths were 0.19 eV from measured ones on average (79% of the mean depth). Any level at which the 4f shell of Er gains or loses an electron is missing, and so is any charge that needs one."}, "values": {"host_band_gap_eV": 5.73, "stable_charges": [1, 0], "further_charges_may_be_stable": true, "transition_levels": [{"charges": "+1/0", "rests_on": "a hydrogen-like model with r²SCAN's band mass", "above_valence_band_eV": 5.65, "below_conduction_band_eV": 0.08, "kind": "shallow donor"}]}}}, "agreement": "The functionals r²SCAN, HSE06 and DD-RSH-CAM agree that this defect can turn positive (a donor level), and that it is stable at a charge of +1 and 0. A level counts here however deep it is, and needn't dope the crystal. Further charges may be stable in each. The one level that can be compared is (+1/0): r²SCAN, HSE06 and DD-RSH-CAM make it shallow by the same hydrogen-like model, and differ by 1% of the gap. These results aren't independent: the hybrids start from r²SCAN's structures and spins, or from each other's, and try no other charge, and r²SCAN takes HSE06's band edges.", "formation_energy_from_the_elements_in_mid_gap": {"about": "The guest comes from its element at 0 K, and any atom that it replaces returns to its own, so no compound limits their chemical potentials. The Fermi level is in the middle of HSE06's gap, and each method has its own lowest charge there. The elements have r²SCAN's structures and magnetic orders in each method, but for weak moments and moves worth under 0.05 eV, and any change that r²SCAN found in a larger supercell is added in each. Unless it's noted otherwise, the r²SCAN and rev-vdW-DF2 values are VASP's, shifted by our DFT code's difference from it on single points in r²SCAN. The HSE06 value comes from the same code and supercells as its levels, with no dispersion forces. The rev-vdW-DF2 value comes from single points in VASP on r²SCAN's structures and spins, at each charge within 0.5 eV of the lowest in r²SCAN. HSE06's and rev-vdW-DF2's formation energies haven't been checked against measurements. The shift of VASP's values is 0.33 eV upwards. The 4f electrons of Er are held in the core, in the metal too, which may move all these values alike by some tenths of an eV.", "r²SCAN": {"program": "VASP, shifted towards our DFT code", "charge": 1, "energy_eV": -4.64}, "HSE06": {"program": "our DFT code", "charge": 1, "energy_eV": -4.45, "by_charge_with_fermi_level_at_valence_band_top_eV": {"+1": -6.38}}, "rev-vdW-DF2": {"program": "VASP, shifted towards our DFT code", "charge": 1, "energy_eV": -4.35}, "agreement": {"on_the_sign": "they agree", "spread_eV": 0.29, "spread_as_percent_of_the_mean_size": 6}}, "explaining_quantities": {"about": "These are for the first supercell, and the charges that came out stable, except those whose energy is only an estimate. Each functional relaxes from the last one's structure, and stops once it's predicted to gain under 8 meV more (16 in r²SCAN, after its first step), so distances may be a few hundredths of an Å off its own minimum, or still the last one's. One k-point can split bonds that should be equal, by as much as 6% for a soft centre in a narrow gap, and so a splitting of that size doesn't show a real distortion. A guest's move off its site may be false too. Orbitals are Kohn–Sham ones at the supercell's one k-point, which misses the band edges, and count from that functional's own valence-band top with no correction for the cell's charge, so they aren't transition levels. The nearest atoms needn't all be bonded.", "host_band_edges_on_r²SCAN's_structure_with_the_mean_potentials_aligned": {"r²SCAN": {"valence_band_top_eV": 0.0, "conduction_band_bottom_eV": 2.66}, "HSE06": {"valence_band_top_eV": -0.92, "conduction_band_bottom_eV": 2.95}}, "host_static_permittivity_in_r²SCAN_principal_values": [6.5, 6.9, 7.7], "r²SCAN": {"moments_and_shares": "within VASP's atomic spheres", "nearest_atoms_of_the_replaced_atom_Å": {"O": [1.97, 1.98, 1.98, 1.99]}, "by_charge": {"+1": {"no_atom_moved_in_this_functional": true, "nearest_atoms_Å": {"O": [2.1, 2.1, 2.1, 2.13]}, "guest_off_its_site_Å": 0.1, "largest_move_of_a_host_atom_Å": 0.18, "the_cell's_moment_μB": 0, "highest_filled_orbital": {"eV": -0.12, "percent_on_the_guest": 0}, "lowest_empty_orbital": {"eV": 3.46, "percent_on_the_guest": 3}}}}, "HSE06": {"moments_and_shares": "Hirshfeld's and Voronoi's, in our DFT code", "nearest_atoms_of_the_replaced_atom_Å": {"O": [1.97, 1.98, 1.98, 1.99]}, "by_charge": {"+1": {"nearest_atoms_Å": {"O": [2.11, 2.11, 2.11, 2.15]}, "guest_off_its_site_Å": 0.11, "largest_move_of_a_host_atom_Å": 0.18, "the_cell's_moment_μB": 0, "highest_filled_orbital": {"eV": -0.12, "percent_on_the_guest": 0}, "lowest_empty_orbital": {"eV": 4.69, "percent_on_the_guest": 1}}}}, "DD-RSH-CAM": {"moments_and_shares": "Hirshfeld's and Voronoi's, in our DFT code", "nearest_atoms_of_the_replaced_atom_Å": {"O": [1.98, 1.98, 1.98, 1.99]}, "by_charge": {"+1": {"nearest_atoms_Å": {"O": [2.11, 2.12, 2.11, 2.16]}, "guest_off_its_site_Å": 0.1, "largest_move_of_a_host_atom_Å": 0.17, "the_cell's_moment_μB": 0, "highest_filled_orbital": {"eV": -0.16, "percent_on_the_guest": 0}, "lowest_empty_orbital": {"eV": 6.57, "percent_on_the_guest": 2}}}}}, "structure": {"host": {"relaxed_in": "r²SCAN", "relaxed_by": "our DFT code", "cell": {"a": 3.265, "b": 5.614, "c": 5.153}, "sites": [["Mg", "2a", 0, 0.1706, 0], ["Zn", "2b", 0.5, 0.333, 0.5002], ["O", "2a", 0, 0.1638, 0.6163], ["O", "2b", 0.5, 0.3324, 0.1146]], "starting_structure": "an ordered model of a disordered alloy, made by putting other elements into a structure from the Materials Project or the Crystallography Open Database and relaxing it with the learned potential PET-OMat"}, "defect_in_r²SCAN": {"supercell_vectors_Å": [[-6.529, 5.614, 5.153], [-6.529, 5.614, -5.153], [-6.529, -5.614, 5.153]], "the_16_nearest_atoms_from_the_guest_by_charge_Å": {"+1": [["O", 0.0, 2.04, 0.51], ["O", -1.74, -1.04, 0.56], ["O", 1.74, -1.04, 0.56], ["O", 0.0, -0.05, -2.13], ["O", 0.0, -0.03, 2.88], ["Zn", 0.0, 1.94, 2.53], ["Mg", -1.7, -0.99, 2.55], ["Mg", 1.7, -0.99, 2.55], ["Zn", 0.0, 1.88, -2.73], ["Zn", -3.32, -0.02, -0.11], ["Zn", 3.32, -0.02, -0.11], ["Mg", 1.66, 2.88, -0.1], ["Mg", -1.66, 2.88, -0.1], ["Mg", -1.69, -2.9, -0.11], ["Mg", 1.69, -2.9, -0.11], ["Mg", -1.64, -0.95, -2.77]]}}}, "notes": {"on all the methods": ["Charges from +1 to −1 were calculated, in a supercell of 64 atoms whose images lie 10.0 Å apart. There, at one mean-value k-point, away from Γ, VASP relaxed 16 defect structures with PBEsol, and then, with r²SCAN, the best at each charge that the defect held. A relaxation stops, often at its first step in the second functional, once it is predicted to gain under 4 meV more in the first or 8 meV in the second (16 after its first step), and that gain is counted. One that runs out of steps may have up to 50 meV left. The size correction (after Kumagai and Oba) uses a static permittivity of 6.5 to 7.7 by axis. Of the structures in PBEsol, 4 began from random distortions, at a charge of +1. Where PBEsol left other forms near the best there, the lowest few were relaxed in r²SCAN too. That stage found no clearly lower state that is counted.", "The 4f electrons of Er are held in the core, so any band edge, level or trapping that they would bring is left out. At a charge of −1 the extra electrons spread widely from each of the search's usual starting structures that settled in PBEsol, whose conduction band lies too low. So four distorted starting structures were relaxed again at a k-point where that band lies 1.02 eV higher. None gave a settled structure with those electrons localised in the gap. A DX centre isn't ruled out.", "Only the nearest neighbours are listed, so longer bonds may be left out.", "Every value leaves out spin–orbit coupling, which in r²SCAN hardly changes the host's gap.", "The host was relaxed with its symmetry kept. On a coarser k-mesh that both codes took, VASP's gap with the supercell's PAW files differs from our DFT code's in HSE06 by −0.040 eV (−1.0%), and in DD-RSH-CAM by −0.059 eV (−1.0%). The conduction-band bottom is set by our DFT code's gap, so depths below it from VASP's cells would change by as much against VASP's own.", "DD-RSH-CAM's share of exact exchange comes from the electronic permittivity in r²SCAN, and wasn't made self-consistent. Fitted to the screening in the random-phase approximation on r²SCAN's bands, its inverse range is 1.39 Å⁻¹.", "The search can still miss a lower structure. In 91 settled defects of a random sample, twelve further random starting structures at each charge that they held lowered the least energy at some Fermi level by over 0.1 eV in 11, in r²SCAN's first supercell. The median of those falls was 0.4 eV (17% of the gap), and the largest 1.9 eV. Counting unstable charges too, 27 of 424 states fell by over 0.1 eV. This record's values include no such further random structures.", "To scale any error here, 0.1 eV is 2.6% of this crystal's gap in HSE06. The tests and other runs of ours that the methods' notes cite mostly used earlier builds of the programs."], "on r²SCAN": ["Aligned by the mean electrostatic potential, HSE06's valence-band top lies 0.92 eV below r²SCAN's, and its conduction-band bottom 0.29 eV above r²SCAN's, whose gap is 2.66 eV with the supercell's settings. Unless it is said below, a deep level stays put while those edges move, so its depth changes by that edge's shift.", "With r²SCAN, VASP also relaxed the states that are stable or nearly so in a larger supercell, of 160 atoms whose images lie 13.1 Å apart, and corrected them likewise. That changed their energies by 0.00 eV at +1. The results include those changes, while the structures are the first cell's. Any other charge takes the change of the nearest one that was repeated. Counting from the valence-band top, the first cell alone gave (+1/0) shallow, about 0.084 eV from the conduction-band bottom by a hydrogen-like model.", "The level (+1/0) is shallow: no deeper state of its electron was found by a search that began in PBEsol, and a hydrogen-like model with a calculated band mass of 0.3 free-electron masses binds it by roughly 0.084 eV.", "At a charge of +1, it has 4 O at 2.10 to 2.13 Å, where Zn had 4 O at 1.98 Å.", "HSE06 often makes so wide a gap too narrow, by a few tenths of an eV or, in the widest, by over 2 eV, so levels may lie further from one edge or both than is given, and one just inside the true gap may be missed. The edges' error also passes into the formation energies of charged states, and of those with a shallow or localised carrier.", "The formation energies count from the elements at 0 K, and not from a real growth, since a compound that limits that is held out so that predictions can be checked on it. So they don't tell how readily the defect forms, and may be below zero."], "on HSE06": ["Our DFT code then relaxed the perfect cell and two of the defect's structures in HSE06, on the same lattice. The perfect cell's atoms moved by up to 0.01 Å, which gained 0.01 eV, and the defect's structures were given the same moves beforehand. The valence-band top and the gap of 3.87 eV are HSE06's by our DFT code for the crystal's own cell, whose atoms were relaxed likewise, but on a k-mesh and with its symmetry kept. That hardly changed the gap.", "At each structure's end our DFT code searched for a lower electronic state, with the net spin free. The atoms were held in that search, so it can miss a state that is lower only once they have moved. For the states that count it found none more than 0.03 eV lower.", "With r²SCAN, VASP also relaxed the states that are stable or nearly so in a larger supercell, of 160 atoms whose images lie 13.1 Å apart, and corrected them likewise. That changed their energies by 0.00 eV at +1. HSE06 wasn't run in that cell, and its energies at those charges are given the same changes. Any other charge takes the change of the nearest one that was repeated.", "As the Fermi level rises through the gap, the defect's charge goes from +1 to 0. (+1/0) is shallow: no deeper state of its electron was found, and a hydrogen-like model with a calculated band mass of 0.3 free-electron masses binds it by roughly 0.084 eV. No negative state was found to be stable in the gap.", "Counting from the valence-band top, the study from r²SCAN's energies, in the same gap, has (+1/0) shallow, about 0.084 eV from the conduction-band bottom by a hydrogen-like model.", "At a charge of +1, it has 4 O at 2.11 to 2.15 Å, where Zn had 4 O at 1.98 Å.", "In HSE06 some of the charge is in a band at a charge of 0, so that state is left out.", "The defect's own relaxation in HSE06 gained 0.01 eV at +1.", "These further numbers aren't settled. A state at a charge of 0 isn't counted, since some of the charge is in a band. If it is counted, then by HSE06's own states, at +1 and 0, (+1/0) lies 0.43 eV inside the conduction band. The energy of so spread an electron depends on the cell. At its one k-point, the perfect crystal's lowest empty level lies 0.88 eV above the conduction-band bottom, and the electron gains up to 0.17 eV by exchange with itself.", "A shallow level's depth isn't the hybrid's own, since the model takes the mass and permittivity that the study in r²SCAN used. HSE06 often makes so wide a gap too narrow, by a few tenths of an eV or, in the widest, by over 2 eV, so levels may lie further from one edge or both than is given, and one just inside the true gap may be missed."], "on DD-RSH-CAM": ["Our DFT code then relaxed the perfect cell and two of the defect's structures in DD-RSH-CAM, on the same lattice. The perfect cell's atoms moved by up to 0.01 Å, which gained 0.01 eV, and the defect's structures were given the same moves beforehand. The valence-band top and the gap of 5.73 eV are DD-RSH-CAM's by our DFT code for the crystal's own cell, whose atoms were relaxed likewise, but on a k-mesh and with its symmetry kept. That widened the gap by 0.01 eV. DD-RSH-CAM's share of exact exchange falls from 100% at short range to 30% at long range, which is the inverse of the crystal's electronic permittivity, and is half way between at 0.3 Å.", "At each structure's end our DFT code searched for a lower electronic state, with the net spin free. The atoms were held in that search, so it can miss a state that is lower only once they have moved. For the states that count it found none more than 0.03 eV lower.", "With r²SCAN, VASP also relaxed the states that are stable or nearly so in a larger supercell, of 160 atoms whose images lie 13.1 Å apart, and corrected them likewise. That changed their energies by 0.00 eV at +1. DD-RSH-CAM wasn't run in that cell, and its energies at those charges are given the same changes. Any other charge takes the change of the nearest one that was repeated.", "As the Fermi level rises through the gap, the defect's charge goes from +1 to 0. (+1/0) is shallow: no deeper state of its electron was found, and a hydrogen-like model with a calculated band mass of 0.3 free-electron masses binds it by roughly 0.084 eV. No negative state was found to be stable in the gap.", "Counting from the valence-band top, the study from r²SCAN's energies, in HSE06's gap of 3.9 eV, has (+1/0) shallow, about 0.084 eV from the conduction-band bottom by a hydrogen-like model.", "At a charge of +1, it has 4 O at 2.11 to 2.16 Å, where Zn had 4 O at 1.98 Å.", "In DD-RSH-CAM some of the charge is in a band at a charge of 0, so that state is left out.", "The defect's own relaxation in DD-RSH-CAM gained 0.02 eV at +1.", "These further numbers aren't settled. A state at a charge of 0 isn't counted, since some of the charge is in a band. If it is counted, then by DD-RSH-CAM's own states, at +1 and 0, (+1/0) lies 0.02 eV inside the conduction band. The energy of so spread an electron depends on the cell. At its one k-point, the perfect crystal's lowest empty level lies 0.90 eV above the conduction-band bottom, and the electron gains up to 0.57 eV by exchange with itself.", "A shallow level's depth isn't the hybrid's own, since the model takes the mass and permittivity that the study in r²SCAN used. In our tests on oxides of Zn, Cd or main-group metals, DD-RSH-CAM's gap was usually wider than the measured one, in nine of them by 0.7 eV on average. So this gap may be too wide, and levels may lie nearer one edge or both than is given."]}, "run_times": ["HSE06 single point, with a search for lower states, in our DFT code (64 atoms): 159 s on 8 vCPUs (AMD EPYC).", "HSE06 relaxation, with a search for lower states, in our DFT code, 3 runs (64 atoms): 133 to 322 s each on 8 vCPUs (AMD EPYC).", "HSE06 band edges of the host in our DFT code (8 atoms): 12 s on 16 vCPUs (AMD EPYC).", "HSE06 relaxation of the host's own cell in our DFT code (8 atoms): 16 s on 8 vCPUs (AMD EPYC).", "HSE06 band edges of the host in our DFT code (8 atoms): 24 s on 8 vCPUs (AMD EPYC).", "DD-RSH-CAM single point, with a search for lower states, in our DFT code (64 atoms): 240 s on 8 vCPUs (AMD EPYC).", "DD-RSH-CAM relaxation, with a search for lower states, in our DFT code, 3 runs (64 atoms): 191 to 745 s each on 8 vCPUs (AMD EPYC, Intel Xeon).", "DD-RSH-CAM band edges of the host in our DFT code (8 atoms): 14 s on 16 vCPUs (AMD EPYC).", "DD-RSH-CAM relaxation of the host's own cell in our DFT code (8 atoms): 81 s on 8 vCPUs (Intel Xeon).", "DD-RSH-CAM band edges of the host in our DFT code (8 atoms): 54 s on 8 vCPUs (Intel Xeon).", "HSE06 single point of a reference in our DFT code, 2 runs (2 atoms): 28 to 30 s each on 8 vCPUs (AMD EPYC).", "r²SCAN single point, with a search for lower states, in our DFT code, 2 runs (64 atoms): 28 to 29 s each on 8 vCPUs (AMD EPYC).", "r²SCAN single point of a reference in our DFT code, 2 runs (2 atoms): 5 to 6 s each on 8 vCPUs (AMD EPYC)."]}